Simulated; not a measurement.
{"formula": "VO2", "space_group": "Pnma", "property": "electric field gradients and quadrupole couplings", "method": {"name": "r²SCAN+U (U = 1 eV on V)", "program": "dft", "known_error": "In our tests on 74 crystals, none a known magnet or with a U, 83 quadrupole couplings lay typically 10% from the measured ones, but small ones can be far off, and in four salts with nearly degenerate d orbitals Fe's Mössbauer splittings were mostly 1.6 to 3 times too large."}, "notes": ["The gradients are for atoms at rest. Vzz is the tensor's principal value of largest size. A coupling is the size of eQVzz/h, for the isotope's tabulated quadrupole moment Q (Stone, IAEA, INDC(NDS)-0833, 2021). A site's number counts its element's sites in the structure's order.", "The gradients are those of the magnetic state, whose order, uneven filling of the orbitals or slight distortion can give a site a gradient or an asymmetry that the structure's symmetry forbids. Where it makes a site's atoms differ, the largest is given. An NQR line leaves out the hyperfine field of that order, which would split it.", "The remaining notes are on the crystal's structure and ground state.", "A crystal with this formula and space group has been made, but this one began from another, predicted structure, and needn't have the same arrangement of atoms.", "r²SCAN+U can choose the wrong magnetic order, or give one to a crystal that really has none.", "A U can give moments to a compound with one d electron that really has none, as it does the metal SrVO₃, and VO₂, whose ions really pair."], "caution": "Some of these results are doubtful; see the notes after them.", "values": {"sites": {"V1": {"Vzz_1e21_V_per_m2": 3.79, "asymmetry": 0.06, "Vzz_axis": "towards a neighbouring O", "isotope": "51V", "quadrupole_coupling_size_MHz": 4.76, "highest_NQR_line_MHz": 1.02}, "V2": {"Vzz_1e21_V_per_m2": 3.54, "asymmetry": 0.06, "Vzz_axis": "at 14° to its shortest bond (to O)", "isotope": "51V", "quadrupole_coupling_size_MHz": 4.45, "highest_NQR_line_MHz": 0.954}, "O1": {"Vzz_1e21_V_per_m2": -1.49, "asymmetry": 0.82, "isotope": "17O", "quadrupole_coupling_size_MHz": 0.921, "highest_NQR_line_MHz": 0.251}, "O2": {"Vzz_1e21_V_per_m2": -2.85, "asymmetry": 0.24, "isotope": "17O", "quadrupole_coupling_size_MHz": 1.77, "highest_NQR_line_MHz": 0.524}, "O3": {"Vzz_1e21_V_per_m2": -1.33, "asymmetry": 0.49, "isotope": "17O", "quadrupole_coupling_size_MHz": 0.825, "highest_NQR_line_MHz": 0.237}, "O4": {"Vzz_1e21_V_per_m2": -2.66, "asymmetry": 0.3, "isotope": "17O", "quadrupole_coupling_size_MHz": 1.65, "highest_NQR_line_MHz": 0.486}}}, "structure": {"cell": {"a": 8.593, "b": 3.021, "c": 10.179}, "sites": [["V", "4c", 0.0596, 0.25, 0.1133], ["V", "4c", 0.0811, 0.25, 0.6028], ["O", "4c", 0.0736, 0.25, 0.4289], ["O", "4c", 0.284, 0.25, 0.139], ["O", "4c", 0.3892, 0.25, 0.4849], ["O", "4c", 0.487, 0.25, 0.7234]], "relaxed_in": "r²SCAN+U (U = 1 eV on V)", "starting_structure": "a calculated one from the Alexandria database"}, "ground_state": {"method": "r²SCAN+U", "program": "dft", "energy_above_hull_meV_per_atom": 75, "magnetic_order": "ferromagnetic"}, "notes_on_the_results": {"notes": ["By Löwdin's projections, V1's d orbitals hold 3.15 electrons, and dxy + dx²−y² − (dxz + dyz)/2 − dz² is +0.50, with z along the axis of Vzz; V2's d orbitals hold 3.15 electrons, and dxy + dx²−y² − (dxz + dyz)/2 − dz² is +0.49, with z along the axis of Vzz. These counts move charge from anions to cations, so they compare only between sites with like neighbours, and to about 0.03 electron. A positive imbalance makes Vzz more positive, but uneven p orbitals, which aren't counted, often outweigh it.", "Where the asymmetry is near 1, Vzz's sign and axis say little.", "The remaining notes are on the crystal's structure and ground state.", "The crystal lies 75 meV per atom above another structure of this formula, one from our own calculations in space group P2_1/c.", "Another structure of this formula, a measured one (COD 3000344) in space group P2_1/c, lies 66 meV per atom below the crystal.", "The electrons with a U may settle in several states, and this is the lowest that a search found in this cell."]}, "run_times": {"this_property": ["r²SCAN+U single point with electric field gradients (24 atoms, 168 k-points, spin-polarised): 49 s on 16 vCPUs (Intel Xeon).", "r²SCAN+U single point (24 atoms, 168 k-points, spin-polarised): 58 s on 16 vCPUs (Intel Xeon).", "Together these used 29 vCPU-minutes."]}}